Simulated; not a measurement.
{"formula": "TlEuPS4", "space_group": "Pnma", "property": "effective masses", "method": {"name": "r²SCAN+rVV10 without spin–orbit coupling or phonons, as the bare bands' conductivity masses, averaged over each edge's carriers at 300 K", "program": "The DFT code and BoltzTraP2 26.3.1", "known_error": "We have no test on magnets or on bands as narrow as its holes', whose masses depend strongly on the functional, and whose real carriers often hop as small polarons."}, "notes": ["A carrier's mass is the harmonic mean over directions.", "The distance to the next band is the least at one k-point, among the states within 0.1 eV of the edge.", "Spin–orbit coupling splits a degenerate valence top, and can make the holes' density-of-states mass lighter.", "The moments are held in their order, which a real crystal may have lost at 300 K. Another order, even of nearly the same energy, can halve or double a heavy mass.", "Values are capped at 50 mₑ. A heavier mass is only rough, and the interpolation's noise can make it far too light.", "r²SCAN+rVV10 puts europium's filled 4f states too high, so the holes here may be theirs where a real crystal's aren't.", "Coordinates of k are in the reciprocal axes of the conventional cell.", "The remaining notes are on the crystal's structure and ground state.", "r²SCAN can make the volume of a compound of divalent Eu 5% too small.", "r²SCAN puts europium's filled 4f states too high, so the real gap may be much wider than r²SCAN's.", "With spin–orbit coupling a gap in r²SCAN+rVV10 is usually too narrow, so it needn't be nearer the real one than the gap without.", "r²SCAN+rVV10 can choose the wrong magnetic order, or give one to a crystal that really has none."], "caution": "Some of these results are doubtful; see the notes after them.", "values": {"electron_mass_mₑ": 0.65, "electron_masses_by_direction_mₑ": {"along a": 0.56, "along c": 0.59, "along b": 0.86}, "electron_density_of_states_mass_mₑ": 0.73, "effective_density_of_conduction_states_at_300_K_per_cm3": 1.6e+19, "conduction_bottom_at": "Γ", "distance_to_the_next_conduction_band_of_its_spin_eV": 0.41, "hole_mass_mₑ": "over 50", "hole_masses_by_direction_mₑ": {"along b": "over 50", "along a": "over 50", "along c": "over 50"}, "hole_density_of_states_mass_mₑ": "over 50", "valence_top_at": "zone-boundary point k = (0.5, 0.5, 0)", "distance_to_the_next_valence_band_of_its_spin_eV": 0.0}, "structure": {"cell": {"a": 12.06, "b": 6.542, "c": 8.688}, "sites": [["Tl", "4c", 0.1013, 0.25, 0.1274], ["Eu", "4c", 0.1415, 0.25, 0.6077], ["P", "4c", 0.3475, 0.25, 0.8766], ["S", "4c", 0.4343, 0.25, 0.0787], ["S", "4c", 0.4474, 0.25, 0.6875], ["S", "8d", 0.2451, -0.0001, 0.8665]], "relaxed_in": "r²SCAN+rVV10", "starting_structure": "a calculated one from the Materials Project"}, "ground_state": {"method": "r²SCAN+rVV10", "program": "dft", "energy_above_hull_meV_per_atom": 0, "magnetic_order": "antiferromagnetic", "kind_of_order_is_decided_in_this_method": false}, "notes_on_the_results": {"notes": ["Spin–orbit coupling, which is left out, takes much of r²SCAN+rVV10's gap, so the real masses may be far from these, and even several times lighter.", "The valence band comes within 0.02 eV of its top at Γ too.", "Holes, whose edge lies at the zone-boundary point k = (0.5, 0.5, 0): 120 mₑ along b, 460 along a and 810 along c, with a harmonic mean of 260. Their band comes within 0.02 eV of that edge at Γ, where the gap counts as direct. Their density-of-states mass, with all bands and valleys, is 55 mₑ. Two bands of one spin meet at the edge.", "The gap of these bands, 0.10 eV, is well under HSE06's, 1.61, so their edges may be other states than the real ones, or have other shapes.", "A check of the slopes at some points suggests that the interpolation makes the holes about 11% too heavy.", "The remaining notes are on the crystal's structure and ground state.", "The magnetic order is undecided, since the lowest states are too close to rank with confidence."]}, "run_times": {"this_property": ["r²SCAN+rVV10 single point with band energies, 5 runs (28 atoms, 72 k-points, spin-polarised): from 91 s (bands at 24 k-points) to 5.4 min (bands at 320 k-points) on 16 vCPUs (AMD EPYC), summing to 18 min.", "BoltzTraP2, band interpolation and Boltzmann transport (28 atoms, 32 bands, 206 irreducible k-points): 4 s on 4 vCPUs (AMD EPYC).", "Together these used 4.8 vCPU-hours."]}}